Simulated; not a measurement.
{"formula": "NbBi2", "space_group": "C2/m", "property": "orbital make-up of the electronic states", "method": {"name": "r²SCAN+rVV10, with Löwdin's projections of the states", "program": "our DFT code", "known_error": "In our tests on 61 crystals, our DFT code and VASP agreed within 0.05 eV on a centre and 1 point on a share nine times in ten, but another choice of orbitals often changes a share by 10 to 60% of itself, and typically moves a centre by 0.1 eV, or by 0.3 for an early metal's d and 0.7 for a metal's p."}, "notes": ["Our DFT code projects the states on free atoms' orbitals, made orthogonal by Löwdin's method, and our own script averages over energy, so counts and shares are approximate.", "A shell's centre is the mean energy of the middle 80% of its filled states, over all its element's atoms, and its marks are the means around their 10% and 90% points. Its count includes its share of the bonds, so a formally empty shell has one too.", "Energies are from the Fermi level, and states are counted down to −17 eV. A shell may have gaps between its marks, so its centre is a mean and needn't be a level. Weight in a distant band can pull a mark far out, and the centre too.", "Densities of states are of both spins, and are converged to about 5%, except beside narrow peaks and in dips. Those at the Fermi level are averaged over about 0.1 eV, so beside a steep edge they take in its tail.", "The rest of the states lies in shells that aren't named, such as most elements' outer s, or in no orbital, as between the atoms. Most metals' empty p shells aren't projected on, so their neighbours' counts and shares take in part of that weight.", "These states are calculated without spin–orbit coupling, which would split Bi 6p."], "structure": {"cell": {"a": 10.74, "b": 3.776, "c": 8.61, "beta": 120.58}, "sites": [["Nb", "4i", 0.148, 0, 0.1858], ["Bi", "4i", 0.1519, 0, 0.5393], ["Bi", "4i", 0.4064, 0, 0.1145]], "relaxed_in": "r²SCAN+rVV10", "starting_structure": "a calculated one from the Alexandria database"}, "values": {"filled_shells": {"Nb 4d": {"electrons_per_atom": 4.4, "centre_eV": -1.94, "lower_mark_eV": -5.9, "upper_mark_eV": -0.6}, "Bi 6s": {"electrons_per_atom": 1.7, "centre_eV": -11.07, "lower_mark_eV": -12.7, "upper_mark_eV": -7.1}, "Bi 6p": {"electrons_per_atom": 3.2, "centre_eV": -2.95, "lower_mark_eV": -6.2, "upper_mark_eV": -1.0}}, "states_at_the_fermi_level_per_eV_per_atom": 0.18, "mean_states_per_eV_per_atom_in_ranges_from_the_fermi_level": {"−1.5 to 0 eV": 0.72, "−0.3 to 0 eV": 0.26, "0 to 0.3 eV": 0.22, "0 to 1.5 eV": 0.67}, "shares_at_the_fermi_level_percent": {"Nb 4d": 69, "Bi 6p": 26, "Bi 6s": 3, "the rest": 2}, "states_at_the_fermi_level_per_eV_per_atom_of_its_element": {"Nb 4d": 0.38, "Bi 6s": 0.008, "Bi 6p": 0.071}}, "ground_state": {"method": "r²SCAN+rVV10", "program": "our DFT code", "energy_above_hull_meV_per_atom": 44, "magnetic_order": "none"}, "notes_on_the_results": {"notes": ["Within 1.5 eV of the Fermi level the density of states, per eV and atom and averaged over about 0.1 eV, is highest (1.21) at the lower end of that range. Within 1.5 eV of the Fermi level it is lowest (0.17) at +0.05 eV."]}, "run_times": {"this_property": ["Our DFT code, r²SCAN+rVV10 single point with density of states (6 atoms, 10×10×10 k-mesh, 19×19×19 k-mesh for the density of states): 60 s on 16 vCPUs (AMD EPYC)."]}}